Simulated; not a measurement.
{"material": "amorphous Hf₀.₆Si₀.₄O₂ on GaN", "family": "amorphous insulators on GaN and silicon carbide", "design": {"channel": "GaN", "host": "Hf", "guest": "Si", "share": 0.4, "nitrogen": 0}, "what": "one periodic stack of amorphous Hf₀.₆Si₀.₄O₂ and GaN(0001), with two interfaces", "formula": "Ga120Hf22H18N120O83Si15", "method": "Quenched from the melt with the learned potential PET-MAD, and partly relaxed in r²SCAN with the channel's inner planes held. The barriers use this stack's line-up, HSE06 edges for the channel, and dielectric-dependent PBE0 edges for the vibrating glass. The channel is two mirrored halves, whose backs are capped with hydrogen and face each other across a gap.", "check_against_measurements": {"summary": "Barriers for holes were compared with 18 photoemission values from three groups, mostly of simple oxides on GaN. A change of insulator within one group's values was 0.63 eV off, against 1.03 eV for predicting no change, but among the metal oxides alone it was hardly better than predicting no change. Barriers for electrons failed the same check (1.6 eV off, no better than no change), and oxynitrides, the interface's own dipole and the other properties are unchecked.", "properties": {"barrier for holes": {"bar": "missed, with an error in a change of 0.63 eV, where 0.5 was allowed and predicting no change gives 1.03", "least_change_taken_as_resolved": "0.65 eV"}}, "failed": {"barrier for electrons": "an error in a change of 1.63 eV, against a bar of 0.50 and 1.60 for predicting no change"}}, "known_limit": "Against 12 measured cases on GaN and SiC, ten of this method's conduction edges were within about 0.8 eV, as often high as low. MgO's was about 3 eV too low, and that of an oxide of Al and Ti 1.5 eV too high. So a change in the barrier for electrons between insulators was no better than predicting none.", "caveats": ["By our own rule, a cell is partly crystallised if its cations' strongest Bragg peak is over half a perfect crystal's. Glassy ones have 0.15 to 0.4 of it, and some lie between.", "The hybrid's gaps of these glasses can miss those of real films by about 2 eV either way. Silica's is 9.9 eV against a measured 8.9 (Afanas'ev and Stesmans, 2000), and MgO's barriers on GaN are 2.3 eV for holes and 0.1 for electrons, against a measured 1.2 and 2.8 (Supardan and colleagues, 2019)."], "against_photoemission": "This very pair wasn't compared. In the check's HfO₂ on GaN, the barrier for holes is 0.31 eV above the median of 2 series of measurements (whose values span 1.3 eV). This design may miss by another amount.", "quench_ps": 13.8, "partly_crystallised": false, "strongest_bragg_peak_of_the_cations": 0.237, "barriers_ev": {"electrons": 2.669, "holes": 1.552}, "r2scan_gap_at_one_k_point_ev": 2.424, "largest_force_left_ev_angstrom": 0.043, "structure_from_learned_potential": {"lattice_angstrom": [[9.567, 5.524, 0.0], [-9.567, 5.524, 0.0], [0.0, 0.0, 45.901]], "sites_fractional": [["Ga", 0.0065, 0.4985, 0.6128], ["Ga", 0.1729, 0.8358, 0.6135], ["Ga", 0.9868, 0.9835, 0.6114], ["Ga", 0.1708, 0.3286, 0.6139], ["Ga", 0.3532, 0.6732, 0.6106], ["Ga", 0.3363, 0.1653, 0.6099], ["Ga", 0.505, 0.5004, 0.6115], ["Ga", 0.6525, 0.8238, 0.6088], ["Ga", 0.4981, 0.9985, 0.6112], ["Ga", 0.6707, 0.3311, 0.6083], ["Ga", 0.834, 0.6585, 0.6087], ["Ga", 0.8378, 0.1652, 0.6119], ["N", 0.1775, 0.6691, 0.6002], ["N", 0.3327, 0.9991, 0.5969], ["N", 0.1593, 0.1562, 0.599], ["N", 0.3354, 0.4963, 0.5983], ["N", 0.5008, 0.841, 0.5937], ["N", 0.5014, 0.3336, 0.5964], ["N", 0.6702, 0.6654, 0.5965], ["N", 0.8256, 0.9921, 0.5973], ["N", 0.6691, 0.1624, 0.5979], ["N", 0.8418, 0.497, 0.5957], ["N", 0.0029, 0.8264, 0.5974], ["N", 0.0068, 0.3324, 0.5983], ["Ga", 0.1682, 0.6675, 0.556], ["Ga", 0.333, 0.9993, 0.5547], ["Ga", 0.1653, 0.1655, 0.5556], ["Ga", 0.3331, 0.499, 0.5552], ["Ga", 0.4998, 0.8345, 0.5529], ["Ga", 0.5, 0.3337, 0.5543], ["Ga", 0.6669, 0.6664, 0.5541], ["Ga", 0.8323, 0.9992, 0.5548], ["Ga", 0.6669, 0.165, 0.555], ["Ga", 0.8351, 0.4996, 0.554], ["Ga", 0.0012, 0.8329, 0.5548], ["Ga", 0.0014, 0.3336, 0.5555], ["N", 0.0, 0.5, 0.5407], ["N", 0.1667, 0.8333, 0.5407], ["N", 0.0, 0.0, 0.5407], ["N", 0.1667, 0.3333, 0.5407], ["N", 0.3333, 0.6667, 0.5407], ["N", 0.3333, 0.1667, 0.5407], ["N", 0.5, 0.5, 0.5407], ["N", 0.6667, 0.8333, 0.5407], ["N", 0.5, 0.0, 0.5407], ["N", 0.6667, 0.3333, 0.5407], ["N", 0.8333, 0.6667, 0.5407], ["N", 0.8333, 0.1667, 0.5407], ["Ga", 0.0, 0.5, 0.4981], ["Ga", 0.1667, 0.8333, 0.4981], ["Ga", 0.0, 0.0, 0.4981], ["Ga", 0.1667, 0.3333, 0.4981], ["Ga", 0.3333, 0.6667, 0.4981], ["Ga", 0.3333, 0.1667, 0.4981], ["Ga", 0.5, 0.5, 0.4981], ["Ga", 0.6667, 0.8333, 0.4981], ["Ga", 0.5, 0.0, 0.4981], ["Ga", 0.6667, 0.3333, 0.4981], ["Ga", 0.8333, 0.6667, 0.4981], ["Ga", 0.8333, 0.1667, 0.4981], ["N", 0.1667, 0.6667, 0.4841], ["N", 0.3333, 1.0, 0.4841], ["N", 0.1667, 0.1667, 0.4841], ["N", 0.3333, 0.5, 0.4841], ["N", 0.5, 0.8333, 0.4841], ["N", 0.5, 0.3333, 0.4841], ["N", 0.6667, 0.6667, 0.4841], ["N", 0.8333, 1.0, 0.4841], ["N", 0.6667, 0.1667, 0.4841], ["N", 0.8333, 0.5, 0.4841], ["N", 0.0, 0.8333, 0.4841], ["N", 1.0, 0.3333, 0.4841], ["Ga", 0.1667, 0.6667, 0.4415], ["Ga", 0.3333, 1.0, 0.4415], ["Ga", 0.1667, 0.1667, 0.4415], ["Ga", 0.3333, 0.5, 0.4415], ["Ga", 0.5, 0.8333, 0.4415], ["Ga", 0.5, 0.3333, 0.4415], ["Ga", 0.6667, 0.6667, 0.4415], ["Ga", 0.8333, 1.0, 0.4415], ["Ga", 0.6667, 0.1667, 0.4415], ["Ga", 0.8333, 0.5, 0.4415], ["Ga", 0.0, 0.8333, 0.4415], ["Ga", 1.0, 0.3333, 0.4415], ["N", 0.0, 0.5, 0.4276], ["N", 0.1667, 0.8333, 0.4276], ["N", 0.0, 0.0, 0.4276], ["N", 0.1667, 0.3333, 0.4276], ["N", 0.3333, 0.6667, 0.4276], ["N", 0.3333, 0.1667, 0.4276], ["N", 0.5, 0.5, 0.4276], ["N", 0.6667, 0.8333, 0.4276], ["N", 0.5, 0.0, 0.4276], ["N", 0.6667, 0.3333, 0.4276], ["N", 0.8333, 0.6667, 0.4276], ["N", 0.8333, 0.1667, 0.4276], ["Ga", 0.0, 0.5, 0.3849], ["Ga", 0.1667, 0.8333, 0.3849], ["Ga", 0.0, 0.0, 0.3849], ["Ga", 0.1667, 0.3333, 0.3849], ["Ga", 0.3333, 0.6667, 0.3849], ["Ga", 0.3333, 0.1667, 0.3849], ["Ga", 0.5, 0.5, 0.3849], ["Ga", 0.6667, 0.8333, 0.3849], ["Ga", 0.5, 0.0, 0.3849], ["Ga", 0.6667, 0.3333, 0.3849], ["Ga", 0.8333, 0.6667, 0.3849], ["Ga", 0.8333, 0.1667, 0.3849], ["N", 0.1667, 0.6667, 0.371], ["N", 0.3333, 1.0, 0.371], ["N", 0.1667, 0.1667, 0.371], ["N", 0.3333, 0.5, 0.371], ["N", 0.5, 0.8333, 0.371], ["N", 0.5, 0.3333, 0.371], ["N", 0.6667, 0.6667, 0.371], ["N", 0.8333, 1.0, 0.371], ["N", 0.6667, 0.1667, 0.371], ["N", 0.8333, 0.5, 0.371], ["N", 0.0, 0.8333, 0.371], ["N", 1.0, 0.3333, 0.371], ["H", 0.3333, 1.0, 0.3488], ["H", 0.1667, 0.1667, 0.3488], ["H", 0.3333, 0.5, 0.3488], ["H", 0.5, 0.8333, 0.3488], ["H", 0.6667, 0.6667, 0.3488], ["H", 0.6667, 0.1667, 0.3488], ["H", 0.8333, 0.5, 0.3488], ["H", 0.0, 0.8333, 0.3488], ["H", 1.0, 0.3333, 0.3488], ["Ga", 0.0001, 0.5037, 0.001], ["Ga", 0.1676, 0.8341, 0.004], ["Ga", 0.9981, 0.0001, 0.9987], ["Ga", 0.1654, 0.3316, 0.9987], ["Ga", 0.3283, 0.6644, 0.9993], ["Ga", 0.3296, 0.1625, 0.9986], ["Ga", 0.494, 0.4995, 0.9982], ["Ga", 0.6672, 0.8285, 0.9989], ["Ga", 0.5021, 0.0049, 0.0019], ["Ga", 0.6682, 0.3292, 0.0003], ["Ga", 0.8259, 0.6612, 0.0007], ["Ga", 0.8281, 0.1646, 0.0015], ["N", 0.1661, 0.6661, 0.0154], ["N", 0.3324, 0.0035, 0.016], ["N", 0.1662, 0.1652, 0.0131], ["N", 0.3296, 0.4987, 0.0138], ["N", 0.4993, 0.8318, 0.0119], ["N", 0.4972, 0.3314, 0.0109], ["N", 0.6608, 0.6614, 0.0142], ["N", 0.8315, 0.9961, 0.0143], ["N", 0.666, 0.1672, 0.0164], ["N", 0.8327, 0.5001, 0.0153], ["N", 0.9952, 0.831, 0.0126], ["N", 0.9996, 0.3342, 0.0126], ["Ga", 0.1669, 0.6659, 0.0573], ["Ga", 0.3339, 0.0017, 0.0576], ["Ga", 0.1669, 0.1664, 0.056], ["Ga", 0.333, 0.4998, 0.0561], ["Ga", 0.5002, 0.8328, 0.0557], ["Ga", 0.4996, 0.3331, 0.0554], ["Ga", 0.6656, 0.6659, 0.0565], ["Ga", 0.833, 0.999, 0.0564], ["Ga", 0.6669, 0.1672, 0.0576], ["Ga", 0.8334, 0.5001, 0.057], ["Ga", 0.9986, 0.8332, 0.0563], ["Ga", 0.0004, 0.3336, 0.056], ["N", 0.0, 0.5, 0.0705], ["N", 0.1667, 0.8333, 0.0705], ["N", 0.0, 0.0, 0.0705], ["N", 0.1667, 0.3333, 0.0705], ["N", 0.3333, 0.6667, 0.0705], ["N", 0.3333, 0.1667, 0.0705], ["N", 0.5, 0.5, 0.0705], ["N", 0.6667, 0.8333, 0.0705], ["N", 0.5, 0.0, 0.0705], ["N", 0.6667, 0.3333, 0.0705], ["N", 0.8333, 0.6667, 0.0705], ["N", 0.8333, 0.1667, 0.0705], ["Ga", 0.0, 0.5, 0.1132], ["Ga", 0.1667, 0.8333, 0.1132], ["Ga", 0.0, 0.0, 0.1132], ["Ga", 0.1667, 0.3333, 0.1132], ["Ga", 0.3333, 0.6667, 0.1132], ["Ga", 0.3333, 0.1667, 0.1132], ["Ga", 0.5, 0.5, 0.1132], ["Ga", 0.6667, 0.8333, 0.1132], ["Ga", 0.5, 0.0, 0.1132], ["Ga", 0.6667, 0.3333, 0.1132], ["Ga", 0.8333, 0.6667, 0.1132], ["Ga", 0.8333, 0.1667, 0.1132], ["N", 0.1667, 0.6667, 0.1271], ["N", 0.3333, 1.0, 0.1271], ["N", 0.1667, 0.1667, 0.1271], ["N", 0.3333, 0.5, 0.1271], ["N", 0.5, 0.8333, 0.1271], ["N", 0.5, 0.3333, 0.1271], ["N", 0.6667, 0.6667, 0.1271], ["N", 0.8333, 1.0, 0.1271], ["N", 0.6667, 0.1667, 0.1271], ["N", 0.8333, 0.5, 0.1271], ["N", 0.0, 0.8333, 0.1271], ["N", 1.0, 0.3333, 0.1271], ["Ga", 0.1667, 0.6667, 0.1697], ["Ga", 0.3333, 1.0, 0.1697], ["Ga", 0.1667, 0.1667, 0.1697], ["Ga", 0.3333, 0.5, 0.1697], ["Ga", 0.5, 0.8333, 0.1697], ["Ga", 0.5, 0.3333, 0.1697], ["Ga", 0.6667, 0.6667, 0.1697], ["Ga", 0.8333, 1.0, 0.1697], ["Ga", 0.6667, 0.1667, 0.1697], ["Ga", 0.8333, 0.5, 0.1697], ["Ga", 0.0, 0.8333, 0.1697], ["Ga", 1.0, 0.3333, 0.1697], ["N", 0.0, 0.5, 0.1837], ["N", 0.1667, 0.8333, 0.1837], ["N", 0.0, 0.0, 0.1837], ["N", 0.1667, 0.3333, 0.1837], ["N", 0.3333, 0.6667, 0.1837], ["N", 0.3333, 0.1667, 0.1837], ["N", 0.5, 0.5, 0.1837], ["N", 0.6667, 0.8333, 0.1837], ["N", 0.5, 0.0, 0.1837], ["N", 0.6667, 0.3333, 0.1837], ["N", 0.8333, 0.6667, 0.1837], ["N", 0.8333, 0.1667, 0.1837], ["Ga", 0.0, 0.5, 0.2263], ["Ga", 0.1667, 0.8333, 0.2263], ["Ga", 0.0, 0.0, 0.2263], ["Ga", 0.1667, 0.3333, 0.2263], ["Ga", 0.3333, 0.6667, 0.2263], ["Ga", 0.3333, 0.1667, 0.2263], ["Ga", 0.5, 0.5, 0.2263], ["Ga", 0.6667, 0.8333, 0.2263], ["Ga", 0.5, 0.0, 0.2263], ["Ga", 0.6667, 0.3333, 0.2263], ["Ga", 0.8333, 0.6667, 0.2263], ["Ga", 0.8333, 0.1667, 0.2263], ["N", 0.1667, 0.6667, 0.2403], ["N", 0.3333, 1.0, 0.2403], ["N", 0.1667, 0.1667, 0.2403], ["N", 0.3333, 0.5, 0.2403], ["N", 0.5, 0.8333, 0.2403], ["N", 0.5, 0.3333, 0.2403], ["N", 0.6667, 0.6667, 0.2403], ["N", 0.8333, 1.0, 0.2403], ["N", 0.6667, 0.1667, 0.2403], ["N", 0.8333, 0.5, 0.2403], ["N", 0.0, 0.8333, 0.2403], ["N", 1.0, 0.3333, 0.2403], ["H", 0.3333, 1.0, 0.2625], ["H", 0.1667, 0.1667, 0.2625], ["H", 0.3333, 0.5, 0.2625], ["H", 0.5, 0.8333, 0.2625], ["H", 0.6667, 0.6667, 0.2625], ["H", 0.6667, 0.1667, 0.2625], ["H", 0.8333, 0.5, 0.2625], ["H", 0.0, 0.8333, 0.2625], ["H", 1.0, 0.3333, 0.2625], ["Si", 0.5301, 0.4037, 0.8718], ["Hf", 0.225, 0.8825, 0.7637], ["Hf", 0.1534, 0.1686, 0.9285], ["O", 0.4942, 0.0544, 0.9645], ["O", 0.9988, 0.0243, 0.9588], ["Hf", 0.972, 0.7849, 0.6751], ["O", 0.9686, 0.134, 0.9127], ["O", 0.5568, 0.1205, 0.8975], ["Hf", 0.8947, 0.0431, 0.6782], ["O", 0.8042, 0.7128, 0.899], ["O", 0.3304, 0.2421, 0.703], ["O", 0.6643, 0.1554, 0.7935], ["O", 0.7922, 0.1244, 0.8463], ["O", 0.1884, 0.0595, 0.7638], ["O", 0.9387, 0.888, 0.7141], ["O", 0.7246, 0.3473, 0.9625], ["O", 0.5034, 0.7153, 0.6392], ["O", 0.5626, 0.5192, 0.6515], ["O", 0.2865, 0.6377, 0.9596], ["O", 0.1886, 0.6991, 0.7509], ["O", 0.3876, 0.2548, 0.8681], ["Si", 0.9365, 0.4433, 0.8067], ["O", 0.0252, 0.8181, 0.7877], ["O", 0.7629, 0.6952, 0.8043], ["O", 0.2285, 0.689, 0.6864], ["O", 0.4802, 0.5225, 0.9583], ["O", 0.7409, 0.6742, 0.6944], ["O", 0.0094, 0.1627, 0.717], ["O", 0.1938, 0.4649, 0.7579], ["O", 0.7027, 0.8969, 0.683], ["O", 0.414, 0.5695, 0.7026], ["Hf", 0.3529, 0.9156, 0.685], ["Si", 0.0627, 0.5584, 0.6839], ["O", 0.9385, 0.0323, 0.8303], ["Si", 0.5605, 0.8449, 0.7382], ["O", 0.2844, 0.9827, 0.8709], ["Si", 0.3471, 0.9995, 0.9493], ["Hf", 0.9976, 0.305, 0.7437], ["O", 0.1557, 0.8483, 0.6547], ["Hf", 0.5958, 0.6833, 0.8261], ["O", 0.8255, 0.6723, 0.7502], ["Si", 0.5599, 0.8163, 0.889], ["O", 0.0248, 0.4933, 0.6522], ["O", 0.1131, 0.077, 0.6774], ["Hf", 0.6498, 0.6329, 0.9291], ["O", 0.4583, 0.8318, 0.71], ["Hf", 0.6237, 0.1702, 0.7507], ["O", 0.4055, 0.627, 0.8135], ["O", 0.0779, 0.4568, 0.7086], ["O", 0.6566, 0.3775, 0.8644], ["Hf", 0.0382, 0.4732, 0.8673], ["O", 0.638, 0.9058, 0.8053], ["O", 0.2565, 0.3431, 0.9069], ["Hf", 0.3178, 0.5055, 0.931], ["Hf", 0.5694, 0.6902, 0.6777], ["Hf", 0.8131, 0.0049, 0.9397], ["O", 0.997, 0.5517, 0.9608], ["Hf", 0.8171, 0.096, 0.8041], ["O", 0.6819, 0.3483, 0.6473], ["Si", 0.4276, 0.9874, 0.8816], ["O", 0.7869, 0.6105, 0.9604], ["O", 0.8164, 0.284, 0.7353], ["O", 0.8326, 0.501, 0.9145], ["O", 0.5477, 0.4635, 0.9049], ["O", 0.982, 0.626, 0.8693], ["Hf", 0.496, 0.9686, 0.8077], ["Hf", 0.2627, 0.625, 0.7897], ["Hf", 0.1352, 0.0698, 0.7232], ["O", 0.1869, 0.3289, 0.9588], ["O", 0.6117, 0.4039, 0.6945], ["Si", 0.2602, 0.2171, 0.6681], ["O", 0.6823, 0.946, 0.9062], ["O", 0.9089, 0.904, 0.6487], ["O", 0.1016, 0.3395, 0.8537], ["O", 0.1789, 0.562, 0.905], ["O", 0.2134, 0.089, 0.8271], ["Si", 0.6773, 0.4741, 0.6631], ["O", 0.6994, 0.8108, 0.959], ["O", 0.4893, 0.1157, 0.704], ["O", 0.4983, 0.6788, 0.9111], ["O", 0.4347, 0.7269, 0.7582], ["O", 0.5309, 0.2867, 0.7445], ["O", 0.9665, 0.1039, 0.7752], ["O", 0.1242, 0.0902, 0.882], ["O", 0.9712, 0.6258, 0.6952], ["Si", 0.8681, 0.6728, 0.7843], ["O", 0.4278, 0.0123, 0.7675], ["Si", 0.2532, 0.1061, 0.8616], ["O", 0.8625, 0.3846, 0.8372], ["Hf", 0.7035, 0.2306, 0.8674], ["O", 0.6662, 0.7806, 0.7358], ["O", 0.2918, 0.818, 0.802], ["Si", 0.9137, 0.6554, 0.8972], ["O", 0.8939, 0.3029, 0.8876], ["O", 0.2216, 0.856, 0.9656], ["O", 0.2977, 0.1182, 0.9538], ["O", 0.631, 0.7933, 0.8608], ["O", 0.3561, 0.1741, 0.65], ["Hf", 0.2835, 0.6128, 0.7231], ["Hf", 0.0575, 0.0156, 0.8], ["O", 0.8267, 0.6189, 0.6497], ["Si", 0.834, 0.4943, 0.9493], ["O", 0.8801, 0.1603, 0.6502], ["Hf", 0.9712, 0.1595, 0.8685], ["O", 0.4317, 0.84, 0.8793], ["O", 0.6563, 0.0045, 0.746], ["O", 0.2066, 0.9301, 0.717], ["O", 0.5141, 0.0533, 0.8463], ["O", 0.882, 0.5347, 0.7888], ["O", 0.3336, 0.9163, 0.919], ["O", 0.9356, 0.317, 0.7877], ["O", 0.5334, 0.5125, 0.8479], ["O", 0.2284, 0.3284, 0.6528], ["Hf", 0.1789, 0.7072, 0.9321], ["O", 0.0404, 0.7543, 0.9189], ["Si", 0.4937, 0.2647, 0.7105], ["Si", 0.7877, 0.751, 0.7259], ["O", 0.0982, 0.544, 0.8178], ["O", 0.4506, 0.9516, 0.6493], ["O", 0.7898, 0.1293, 0.9635]]}, "structure_after_r2scan": {"lattice_angstrom": [[9.567, 5.524, 0.0], [-9.567, 5.524, 0.0], [0.0, 0.0, 45.901]], "sites_fractional": [["Ga", 0.0064, 0.4994, 0.613], ["Ga", 0.1716, 0.8365, 0.6137], ["Ga", 0.9865, 0.9847, 0.6119], ["Ga", 0.1713, 0.3309, 0.6133], ["Ga", 0.3522, 0.6737, 0.6107], ["Ga", 0.3355, 0.1657, 0.6099], ["Ga", 0.5039, 0.5008, 0.6115], ["Ga", 0.6522, 0.8244, 0.6091], ["Ga", 0.497, 0.9984, 0.6116], ["Ga", 0.67, 0.3315, 0.6084], ["Ga", 0.8336, 0.6595, 0.6089], ["Ga", 0.8377, 0.1661, 0.6118], ["N", 0.1767, 0.67, 0.6001], ["N", 0.3321, 0.9995, 0.5969], ["N", 0.1591, 0.1572, 0.5989], ["N", 0.336, 0.4981, 0.5979], ["N", 0.5006, 0.8415, 0.5938], ["N", 0.501, 0.3342, 0.5964], ["N", 0.6695, 0.6658, 0.5966], ["N", 0.8256, 0.9927, 0.5974], ["N", 0.6683, 0.1627, 0.598], ["N", 0.8415, 0.4979, 0.596], ["N", 0.0018, 0.8273, 0.5976], ["N", 0.0065, 0.3336, 0.5982], ["Ga", 0.1683, 0.6677, 0.5561], ["Ga", 0.333, 0.9993, 0.5548], ["Ga", 0.1651, 0.1654, 0.5556], ["Ga", 0.3333, 0.4994, 0.5551], ["Ga", 0.4999, 0.8348, 0.553], ["Ga", 0.4998, 0.3338, 0.5544], ["Ga", 0.6669, 0.6665, 0.5542], ["Ga", 0.8322, 0.9992, 0.5549], ["Ga", 0.6666, 0.1649, 0.5551], ["Ga", 0.8352, 0.4998, 0.5541], ["Ga", 0.0011, 0.8331, 0.555], ["Ga", 0.0014, 0.3339, 0.5555], ["N", 0.0, 0.5, 0.5407], ["N", 0.1667, 0.8333, 0.5407], ["N", 0.0, 0.0, 0.5407], ["N", 0.1667, 0.3333, 0.5407], ["N", 0.3333, 0.6667, 0.5407], ["N", 0.3333, 0.1667, 0.5407], ["N", 0.5, 0.5, 0.5407], ["N", 0.6667, 0.8333, 0.5407], ["N", 0.5, 0.0, 0.5407], ["N", 0.6667, 0.3333, 0.5407], ["N", 0.8333, 0.6667, 0.5407], ["N", 0.8333, 0.1667, 0.5407], ["Ga", 0.0, 0.5, 0.4981], ["Ga", 0.1667, 0.8333, 0.4981], ["Ga", 0.0, 0.0, 0.4981], ["Ga", 0.1667, 0.3333, 0.4981], ["Ga", 0.3333, 0.6667, 0.4981], ["Ga", 0.3333, 0.1667, 0.4981], ["Ga", 0.5, 0.5, 0.4981], ["Ga", 0.6667, 0.8333, 0.4981], ["Ga", 0.5, 0.0, 0.4981], ["Ga", 0.6667, 0.3333, 0.4981], ["Ga", 0.8333, 0.6667, 0.4981], ["Ga", 0.8333, 0.1667, 0.4981], ["N", 0.1667, 0.6667, 0.4841], ["N", 0.3333, 1.0, 0.4841], ["N", 0.1667, 0.1667, 0.4841], ["N", 0.3333, 0.5, 0.4841], ["N", 0.5, 0.8333, 0.4841], ["N", 0.5, 0.3333, 0.4841], ["N", 0.6667, 0.6667, 0.4841], ["N", 0.8333, 1.0, 0.4841], ["N", 0.6667, 0.1667, 0.4841], ["N", 0.8333, 0.5, 0.4841], ["N", 0.0, 0.8333, 0.4841], ["N", 1.0, 0.3333, 0.4841], ["Ga", 0.1667, 0.6667, 0.4415], ["Ga", 0.3333, 1.0, 0.4415], ["Ga", 0.1667, 0.1667, 0.4415], ["Ga", 0.3333, 0.5, 0.4415], ["Ga", 0.5, 0.8333, 0.4415], ["Ga", 0.5, 0.3333, 0.4415], ["Ga", 0.6667, 0.6667, 0.4415], ["Ga", 0.8333, 1.0, 0.4415], ["Ga", 0.6667, 0.1667, 0.4415], ["Ga", 0.8333, 0.5, 0.4415], ["Ga", 0.0, 0.8333, 0.4415], ["Ga", 1.0, 0.3333, 0.4415], ["N", 0.0, 0.5, 0.4276], ["N", 0.1667, 0.8333, 0.4276], ["N", 0.0, 0.0, 0.4276], ["N", 0.1667, 0.3333, 0.4276], ["N", 0.3333, 0.6667, 0.4276], ["N", 0.3333, 0.1667, 0.4276], ["N", 0.5, 0.5, 0.4276], ["N", 0.6667, 0.8333, 0.4276], ["N", 0.5, 0.0, 0.4276], ["N", 0.6667, 0.3333, 0.4276], ["N", 0.8333, 0.6667, 0.4276], ["N", 0.8333, 0.1667, 0.4276], ["Ga", 0.0, 0.5, 0.3849], ["Ga", 0.1667, 0.8333, 0.3849], ["Ga", 0.0, 0.0, 0.3849], ["Ga", 0.1667, 0.3333, 0.3849], ["Ga", 0.3333, 0.6667, 0.3849], ["Ga", 0.3333, 0.1667, 0.3849], ["Ga", 0.5, 0.5, 0.3849], ["Ga", 0.6667, 0.8333, 0.3849], ["Ga", 0.5, 0.0, 0.3849], ["Ga", 0.6667, 0.3333, 0.3849], ["Ga", 0.8333, 0.6667, 0.3849], ["Ga", 0.8333, 0.1667, 0.3849], ["N", 0.1667, 0.6667, 0.371], ["N", 0.3333, 1.0, 0.371], ["N", 0.1667, 0.1667, 0.371], ["N", 0.3333, 0.5, 0.371], ["N", 0.5, 0.8333, 0.371], ["N", 0.5, 0.3333, 0.371], ["N", 0.6667, 0.6667, 0.371], ["N", 0.8333, 1.0, 0.371], ["N", 0.6667, 0.1667, 0.371], ["N", 0.8333, 0.5, 0.371], ["N", 0.0, 0.8333, 0.371], ["N", 1.0, 0.3333, 0.371], ["H", 0.3333, 1.0, 0.3488], ["H", 0.1667, 0.1667, 0.3488], ["H", 0.3333, 0.5, 0.3488], ["H", 0.5, 0.8333, 0.3488], ["H", 0.6667, 0.6667, 0.3488], ["H", 0.6667, 0.1667, 0.3488], ["H", 0.8333, 0.5, 0.3488], ["H", 0.0, 0.8333, 0.3488], ["H", 1.0, 0.3333, 0.3488], ["Ga", 0.9998, 0.5059, 0.0007], ["Ga", 0.1684, 0.837, 0.0041], ["Ga", 0.9987, 0.0034, 0.9986], ["Ga", 0.1668, 0.3347, 0.9988], ["Ga", 0.328, 0.6662, 0.9993], ["Ga", 0.3299, 0.1654, 0.9987], ["Ga", 0.4951, 0.503, 0.9982], ["Ga", 0.6678, 0.8314, 0.999], ["Ga", 0.5021, 0.0066, 0.0019], ["Ga", 0.6678, 0.3317, 0.0002], ["Ga", 0.8266, 0.6642, 0.001], ["Ga", 0.8297, 0.1685, 0.0019], ["N", 0.1657, 0.6682, 0.0153], ["N", 0.3335, 0.0063, 0.0161], ["N", 0.1666, 0.1679, 0.0133], ["N", 0.3306, 0.5016, 0.0139], ["N", 0.4994, 0.8337, 0.012], ["N", 0.4975, 0.3344, 0.0112], ["N", 0.6619, 0.6647, 0.0143], ["N", 0.832, 0.9991, 0.0143], ["N", 0.666, 0.1696, 0.0162], ["N", 0.8328, 0.5021, 0.0153], ["N", 0.9961, 0.834, 0.0127], ["N", 0.0013, 0.3379, 0.0129], ["Ga", 0.1667, 0.6661, 0.0572], ["Ga", 0.3341, 0.0021, 0.0575], ["Ga", 0.1669, 0.1668, 0.056], ["Ga", 0.3331, 0.5001, 0.0561], ["Ga", 0.5001, 0.833, 0.0557], ["Ga", 0.4995, 0.3335, 0.0553], ["Ga", 0.6655, 0.6662, 0.0565], ["Ga", 0.8331, 0.9993, 0.0564], ["Ga", 0.6667, 0.1674, 0.0575], ["Ga", 0.8334, 0.5002, 0.057], ["Ga", 0.9986, 0.8336, 0.0562], ["Ga", 0.0008, 0.3343, 0.0561], ["N", 0.0, 0.5, 0.0705], ["N", 0.1667, 0.8333, 0.0705], ["N", 0.0, 0.0, 0.0705], ["N", 0.1667, 0.3333, 0.0705], ["N", 0.3333, 0.6667, 0.0705], ["N", 0.3333, 0.1667, 0.0705], ["N", 0.5, 0.5, 0.0705], ["N", 0.6667, 0.8333, 0.0705], ["N", 0.5, 0.0, 0.0705], ["N", 0.6667, 0.3333, 0.0705], ["N", 0.8333, 0.6667, 0.0705], ["N", 0.8333, 0.1667, 0.0705], ["Ga", 0.0, 0.5, 0.1132], ["Ga", 0.1667, 0.8333, 0.1132], ["Ga", 0.0, 0.0, 0.1132], ["Ga", 0.1667, 0.3333, 0.1132], ["Ga", 0.3333, 0.6667, 0.1132], ["Ga", 0.3333, 0.1667, 0.1132], ["Ga", 0.5, 0.5, 0.1132], ["Ga", 0.6667, 0.8333, 0.1132], ["Ga", 0.5, 0.0, 0.1132], ["Ga", 0.6667, 0.3333, 0.1132], ["Ga", 0.8333, 0.6667, 0.1132], ["Ga", 0.8333, 0.1667, 0.1132], ["N", 0.1667, 0.6667, 0.1271], ["N", 0.3333, 1.0, 0.1271], ["N", 0.1667, 0.1667, 0.1271], ["N", 0.3333, 0.5, 0.1271], ["N", 0.5, 0.8333, 0.1271], ["N", 0.5, 0.3333, 0.1271], ["N", 0.6667, 0.6667, 0.1271], ["N", 0.8333, 1.0, 0.1271], ["N", 0.6667, 0.1667, 0.1271], ["N", 0.8333, 0.5, 0.1271], ["N", 0.0, 0.8333, 0.1271], ["N", 1.0, 0.3333, 0.1271], ["Ga", 0.1667, 0.6667, 0.1697], ["Ga", 0.3333, 1.0, 0.1697], ["Ga", 0.1667, 0.1667, 0.1697], ["Ga", 0.3333, 0.5, 0.1697], ["Ga", 0.5, 0.8333, 0.1697], ["Ga", 0.5, 0.3333, 0.1697], ["Ga", 0.6667, 0.6667, 0.1697], ["Ga", 0.8333, 1.0, 0.1697], ["Ga", 0.6667, 0.1667, 0.1697], ["Ga", 0.8333, 0.5, 0.1697], ["Ga", 0.0, 0.8333, 0.1697], ["Ga", 1.0, 0.3333, 0.1697], ["N", 0.0, 0.5, 0.1837], ["N", 0.1667, 0.8333, 0.1837], ["N", 0.0, 0.0, 0.1837], ["N", 0.1667, 0.3333, 0.1837], ["N", 0.3333, 0.6667, 0.1837], ["N", 0.3333, 0.1667, 0.1837], ["N", 0.5, 0.5, 0.1837], ["N", 0.6667, 0.8333, 0.1837], ["N", 0.5, 0.0, 0.1837], ["N", 0.6667, 0.3333, 0.1837], ["N", 0.8333, 0.6667, 0.1837], ["N", 0.8333, 0.1667, 0.1837], ["Ga", 0.0, 0.5, 0.2263], ["Ga", 0.1667, 0.8333, 0.2263], ["Ga", 0.0, 0.0, 0.2263], ["Ga", 0.1667, 0.3333, 0.2263], ["Ga", 0.3333, 0.6667, 0.2263], ["Ga", 0.3333, 0.1667, 0.2263], ["Ga", 0.5, 0.5, 0.2263], ["Ga", 0.6667, 0.8333, 0.2263], ["Ga", 0.5, 0.0, 0.2263], ["Ga", 0.6667, 0.3333, 0.2263], ["Ga", 0.8333, 0.6667, 0.2263], ["Ga", 0.8333, 0.1667, 0.2263], ["N", 0.1667, 0.6667, 0.2403], ["N", 0.3333, 1.0, 0.2403], ["N", 0.1667, 0.1667, 0.2403], ["N", 0.3333, 0.5, 0.2403], ["N", 0.5, 0.8333, 0.2403], ["N", 0.5, 0.3333, 0.2403], ["N", 0.6667, 0.6667, 0.2403], ["N", 0.8333, 1.0, 0.2403], ["N", 0.6667, 0.1667, 0.2403], ["N", 0.8333, 0.5, 0.2403], ["N", 0.0, 0.8333, 0.2403], ["N", 1.0, 0.3333, 0.2403], ["H", 0.3333, 1.0, 0.2625], ["H", 0.1667, 0.1667, 0.2625], ["H", 0.3333, 0.5, 0.2625], ["H", 0.5, 0.8333, 0.2625], ["H", 0.6667, 0.6667, 0.2625], ["H", 0.6667, 0.1667, 0.2625], ["H", 0.8333, 0.5, 0.2625], ["H", 0.0, 0.8333, 0.2625], ["H", 1.0, 0.3333, 0.2625], ["Si", 0.527, 0.4193, 0.8712], ["Hf", 0.2221, 0.8936, 0.7643], ["Hf", 0.1538, 0.1769, 0.9285], ["O", 0.4944, 0.0498, 0.9641], ["O", 1.0, 0.0307, 0.9589], ["Hf", 0.9703, 0.7873, 0.6759], ["O", 0.9699, 0.1439, 0.9132], ["O", 0.5518, 0.1342, 0.8987], ["Hf", 0.892, 0.0476, 0.6787], ["O", 0.8056, 0.7263, 0.8995], ["O", 0.333, 0.2518, 0.7022], ["O", 0.6589, 0.1667, 0.7945], ["O", 0.7905, 0.1385, 0.8477], ["O", 0.183, 0.0708, 0.7631], ["O", 0.938, 0.8956, 0.7137], ["O", 0.716, 0.3528, 0.9619], ["O", 0.5016, 0.7157, 0.6393], ["O", 0.5607, 0.5195, 0.6515], ["O", 0.2831, 0.6402, 0.9598], ["O", 0.1914, 0.7127, 0.7511], ["O", 0.384, 0.2711, 0.8669], ["Si", 0.9319, 0.4591, 0.8081], ["O", 0.0229, 0.834, 0.7884], ["O", 0.7608, 0.7174, 0.8044], ["O", 0.2267, 0.6931, 0.6869], ["O", 0.483, 0.5311, 0.9586], ["O", 0.7406, 0.68, 0.6951], ["O", 0.0062, 0.1669, 0.7177], ["O", 0.1899, 0.4746, 0.7593], ["O", 0.6997, 0.8991, 0.6824], ["O", 0.4143, 0.5785, 0.7035], ["Hf", 0.3503, 0.92, 0.6855], ["Si", 0.0622, 0.5605, 0.6842], ["O", 0.9382, 0.0483, 0.8304], ["Si", 0.5567, 0.8515, 0.7392], ["O", 0.2848, 0.9979, 0.8708], ["Si", 0.3478, 0.0039, 0.9493], ["Hf", 0.9949, 0.3091, 0.7456], ["O", 0.1519, 0.8504, 0.6546], ["Hf", 0.5945, 0.7038, 0.8268], ["O", 0.8253, 0.685, 0.751], ["Si", 0.5611, 0.8318, 0.8902], ["O", 0.0261, 0.4962, 0.6523], ["O", 0.1125, 0.09, 0.6768], ["Hf", 0.6518, 0.6448, 0.9294], ["O", 0.4541, 0.8399, 0.7113], ["Hf", 0.6212, 0.1793, 0.7515], ["O", 0.4023, 0.6506, 0.8161], ["O", 0.0776, 0.4612, 0.7093], ["O", 0.653, 0.3902, 0.8655], ["Hf", 0.0417, 0.4865, 0.8675], ["O", 0.6361, 0.9208, 0.8071], ["O", 0.2517, 0.3508, 0.9067], ["Hf", 0.3212, 0.5139, 0.9308], ["Hf", 0.568, 0.6916, 0.6779], ["Hf", 0.8154, 0.0168, 0.9402], ["O", 0.9924, 0.5518, 0.9605], ["Hf", 0.8142, 0.1138, 0.8056], ["O", 0.6798, 0.3494, 0.6473], ["Si", 0.4266, 0.0008, 0.882], ["O", 0.7871, 0.6181, 0.9608], ["O", 0.8145, 0.2868, 0.7362], ["O", 0.825, 0.5095, 0.9145], ["O", 0.5393, 0.4795, 0.9043], ["O", 0.9843, 0.6385, 0.8703], ["Hf", 0.4916, 0.9806, 0.8087], ["Hf", 0.2596, 0.637, 0.7907], ["Hf", 0.1369, 0.0809, 0.7223], ["O", 0.1917, 0.3352, 0.959], ["O", 0.6155, 0.4104, 0.6947], ["Si", 0.262, 0.2249, 0.6675], ["O", 0.6821, 0.9635, 0.9073], ["O", 0.9105, 0.9084, 0.6492], ["O", 0.1003, 0.35, 0.8533], ["O", 0.1825, 0.5729, 0.9047], ["O", 0.2126, 0.1009, 0.8264], ["Si", 0.6771, 0.4763, 0.6629], ["O", 0.7016, 0.8215, 0.9591], ["O", 0.4879, 0.1222, 0.7041], ["O", 0.5003, 0.6957, 0.9126], ["O", 0.4335, 0.7309, 0.7592], ["O", 0.529, 0.2956, 0.7443], ["O", 0.9662, 0.1284, 0.776], ["O", 0.1228, 0.1014, 0.8813], ["O", 0.9688, 0.6269, 0.6952], ["Si", 0.8657, 0.6905, 0.7854], ["O", 0.4234, 0.0242, 0.7681], ["Si", 0.2526, 0.1199, 0.861], ["O", 0.8592, 0.3972, 0.8385], ["Hf", 0.7036, 0.2461, 0.8694], ["O", 0.667, 0.7929, 0.736], ["O", 0.2872, 0.8302, 0.8022], ["Si", 0.9125, 0.6656, 0.8979], ["O", 0.8981, 0.3191, 0.8886], ["O", 0.2222, 0.8604, 0.9656], ["O", 0.3008, 0.1241, 0.9545], ["O", 0.6345, 0.8075, 0.8626], ["O", 0.3535, 0.1747, 0.6499], ["Hf", 0.2808, 0.6187, 0.7241], ["Hf", 0.056, 0.033, 0.7998], ["O", 0.8247, 0.6219, 0.6499], ["Si", 0.8298, 0.4996, 0.9493], ["O", 0.8798, 0.1635, 0.6501], ["Hf", 0.9712, 0.172, 0.8689], ["O", 0.4337, 0.8546, 0.8794], ["O", 0.6489, 0.0103, 0.7479], ["O", 0.2034, 0.9375, 0.7162], ["O", 0.5154, 0.0685, 0.8472], ["O", 0.8773, 0.5522, 0.7912], ["O", 0.3288, 0.9235, 0.9184], ["O", 0.9294, 0.3337, 0.7888], ["O", 0.5344, 0.5288, 0.847], ["O", 0.236, 0.3389, 0.6517], ["Hf", 0.1763, 0.7116, 0.9323], ["O", 0.0362, 0.7588, 0.9207], ["Si", 0.4944, 0.272, 0.7103], ["Si", 0.787, 0.761, 0.7261], ["O", 0.0947, 0.558, 0.8188], ["O", 0.4479, 0.9521, 0.6497], ["O", 0.8007, 0.1475, 0.9635]]}, "definitions": "The barrier for holes is the channel's valence edge less the insulator's, and that for electrons is the insulator's conduction edge less the channel's. By our own rule, the glass's valence edge passes over one filled level for every 20 anions, which in oxides usually puts it 0.2 to 0.7 eV under the highest, and with nitrogen can put it further. Its conduction edge passes over up to as many empty levels that are spread over fewer than ten atoms.", "run_times": ["r²SCAN and HSE06 on the channel's crystal (4 atoms): 11 s on 16 vCPUs (Intel Xeon).", "melt, quench and vibrations of the glass with PET-MAD, 6 runs (105 atoms): 1,187 to 1,259 s each on 4 vCPUs (Intel Xeon).", "r²SCAN relaxation of the glass in the DFT code, 6 runs (105 atoms): 178 to 429 s each on 16 vCPUs (AMD EPYC, Intel Xeon).", "levels of the glass in the DFT code, once with HSE06 and twice with dielectric-dependent PBE0, 6 runs (105 atoms): 356 to 573 s each on 16 vCPUs (AMD EPYC, Intel Xeon).", "melt and quench of the insulator on the channel with PET-MAD, 10 runs (288 atoms): 1,500 to 2,247 s each on 16 vCPUs (AMD EPYC).", "r²SCAN relaxation of the stack in the DFT code, 10 runs (378 atoms): 423 to 1,807 s each on 16 vCPUs (AMD EPYC, Intel Xeon)."]}